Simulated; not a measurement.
{"material": "amorphous SiO₂/largely crystalline HfO₂ with an oxide layer of 50% La and 50% Ra", "family": "dipole layers between amorphous silica and largely crystalline hafnia", "design": {"dopant": "La", "codopant": "Ra", "share": 50}, "added_cations_1e14_per_cm2": {"La": 3.63, "Ra": 3.63}, "method": "Learned potentials made this structure. NEP89 quenched the two films, and PET-MAD relaxed them, and then, with every mass set to 25 u, melted the middle of the stack at 5000 K, held it at 3200 K for 4.5 ps, cooled it to 1400 K in 9 ps and then to 100 K, and relaxed it. r²SCAN at 500 eV (PAW, Γ point, dipole correction) then relaxed it for up to 12 steps, towards 0.12 eV/Å. Atoms tagged 0 stayed where the potentials put them, and those tagged 2 moved as one body. The undoped stacks' and crystalline oxides' values were calculated beforehand in the DFT code, with the same PAW files. A threshold shift is the vacuum step of a blank, which is the same stack with a layer of HfO₂, less this stack's.", "check_against_measurements": "This method missed its check: for six elements, differences between mean shifts were 0.32 V off, where 0.25 was allowed and predicting no change gives 0.44. That supports a large change's direction, and not its size. The other quantities are unchecked. No measured shift was compared for Ra.", "limits": "There is no silicon channel, gate metal or fixed charge, and the layer was put at the interface by hand. The potentials have no explicit long-range electrostatics. PET-MAD's energies favour large dipoles more than r²SCAN's do, so it probably exaggerates differences between layers. The slab's free faces can set its gap. The melt's height is fixed by an assumed volume for each oxide, which the added thickness mostly repeats.", "note": "This is one small glass. Its step scatters from glass to glass by 0.6 to 1.2 V, depending on the layer, so only the mean of many is a prediction. A state's shares are as the DFT code divides it among the atoms, and another division would give other shares.", "zero_of_the_shifts": "The blank only adds HfO₂ to HfO₂, which should shift nothing, yet its vacuum step lies 0.26 ± 0.05 V from that of the stack with no layer, for an unknown cause. So the zero of these shifts is unsure by about that much, and those from the blank were mostly more negative than the measured ones.", "threshold_shift_of_all_cells_V": {"mean": -1.103, "standard_error": 0.084, "cells": 127, "mean_from_the_stack_with_no_layer": -0.842}, "r2SCAN": {"vacuum_step_hafnia_less_silica_eV": 0.127, "slab_gap_eV": 3.918, "highest_filled_state_shares": {"O": 0.93, "Si": 0.0, "Hf": 0.05, "La": 0.01, "Ra": 0.01}, "lowest_empty_state_shares": {"O": 0.65, "Si": 0.25, "Hf": 0.02, "La": 0.06, "Ra": 0.01}, "threshold_shift_V": -2.022, "largest_force_left_eV_per_angstrom": 0.058, "dopants": {"La": {"effective_coordination_number": 4.88, "oxygen_bond_angstrom": 2.395, "share_of_its_oxygens_on_Si": 0.44, "share_of_its_oxygens_on_Hf": 0.67}, "Ra": {"effective_coordination_number": 6.41, "oxygen_bond_angstrom": 2.804, "share_of_its_oxygens_on_Si": 0.22, "share_of_its_oxygens_on_Hf": 0.83}}, "Si_O_Si_bridges": 43, "oxygens_on_one_Si": 10, "O_O_bonds": 0}, "structure_from_the_learned_potentials": {"cell_angstrom": [10.5, 10.5, 30.0], "elements": "O O O O Si Si O Si Si Si Si O O Si O O O O Si O O O Si O O O Si Si O Si Si Si Si O O O O Si O O O Si O Si O O O O Si O O O O O O Si Si O Si O O O O O Si O O O O Si O O Hf O O O O O O O O O O O O O O Hf O Hf O Hf O O Hf O O O O O Hf Hf O Hf O O O O O Hf O Hf Hf Hf O Hf O Hf O Hf O O O O O O Hf Hf Hf O Hf O O O Hf Hf Hf O O O O Hf Hf O La O O Ra O O O O O La Ra O La O O La Ra Ra", "tags": "111001101011111101001001001001000101011101111011100000110100111010100101112111121122211222112212121121212222222112221212121211122212112121121112111111111111111111", "positions_angstrom": [[1.456, 2.7, 11.359], [9.494, 9.678, 17.179], [2.657, 3.393, 13.804], [1.158, 9.436, 7.378], [10.282, 9.322, 8.184], [9.043, 3.43, 13.143], [5.515, 0.52, 12.493], [3.871, 9.848, 6.692], [1.491, 2.642, 13.0], [7.702, 5.45, 6.644], [3.13, 0.639, 9.16], [4.706, 6.88, 11.311], [0.35, 6.672, 10.297], [8.26, 2.071, 15.546], [1.629, 1.09, 13.425], [0.159, 3.522, 13.504], [6.388, 6.367, 6.445], [10.118, 1.261, 10.24], [8.786, 3.986, 9.037], [4.925, 8.612, 6.522], [10.31, 4.348, 9.544], [4.45, 1.598, 9.014], [5.206, 7.167, 7.206], [7.665, 9.599, 12.917], [5.641, 7.363, 8.77], [8.546, 9.056, 5.604], [7.876, 6.226, 12.432], [4.771, 2.083, 7.501], [7.656, 3.997, 5.91], [1.094, 5.263, 9.909], [1.164, 9.407, 5.766], [3.706, 4.853, 8.101], [9.131, 0.048, 6.008], [4.446, 5.151, 9.542], [3.899, 6.18, 7.165], [8.105, 3.159, 10.252], [9.299, 10.493, 7.637], [8.666, 1.731, 10.813], [6.132, 8.969, 10.86], [9.066, 7.246, 12.794], [9.624, 7.906, 7.724], [1.219, 8.073, 10.504], [2.249, 5.339, 11.201], [8.407, 9.699, 14.365], [2.439, 0.363, 10.64], [0.422, 7.996, 5.358], [1.827, 1.629, 8.771], [7.258, 6.559, 10.92], [5.996, 7.431, 10.38], [3.931, 3.467, 7.269], [6.352, 2.299, 7.368], [4.395, 0.877, 6.458], [0.125, 0.099, 5.301], [2.744, 9.601, 5.508], [5.512, 9.061, 16.916], [1.214, 1.492, 10.292], [9.46, 7.758, 6.088], [7.789, 0.616, 15.015], [7.792, 2.586, 6.715], [8.871, 6.288, 5.868], [8.078, 3.286, 14.432], [7.582, 0.567, 10.688], [1.351, 8.474, 12.078], [8.246, 1.367, 5.725], [6.685, 10.215, 11.76], [8.867, 2.793, 7.926], [3.357, 9.842, 14.617], [2.251, 5.004, 8.8], [7.91, 5.144, 8.25], [3.509, 6.185, 10.472], [3.472, 9.816, 8.28], [0.325, 9.188, 9.718], [4.695, 4.105, 20.464], [0.233, 3.036, 20.473], [1.516, 9.502, 24.696], [8.187, 6.028, 21.061], [1.607, 9.843, 16.674], [8.38, 9.348, 21.016], [8.009, 2.589, 20.878], [6.758, 6.004, 24.699], [7.088, 0.262, 18.558], [0.256, 5.703, 20.259], [1.83, 7.752, 22.88], [9.574, 9.507, 24.647], [9.57, 6.011, 24.654], [1.902, 5.865, 17.258], [2.959, 5.93, 21.03], [5.611, 0.754, 24.268], [4.361, 4.262, 22.686], [8.203, 6.008, 23.177], [3.614, 0.369, 18.709], [9.122, 7.68, 20.35], [4.361, 0.754, 22.681], [7.086, 4.256, 22.883], [0.164, 0.793, 17.068], [7.085, 0.756, 22.883], [5.446, 2.639, 19.294], [4.317, 6.014, 24.644], [3.776, 3.904, 16.671], [5.208, 5.541, 19.266], [5.615, 4.256, 24.271], [3.713, 2.32, 17.957], [7.085, 7.756, 22.886], [9.142, 4.318, 20.485], [1.834, 0.754, 22.879], [9.613, 0.756, 22.693], [9.572, 2.506, 24.648], [6.76, 9.506, 24.699], [1.831, 4.258, 22.874], [2.949, 9.504, 23.163], [4.318, 9.507, 24.636], [2.275, 7.709, 20.177], [1.478, 9.522, 13.868], [0.368, 0.754, 24.274], [9.612, 4.258, 22.694], [5.61, 7.755, 24.272], [9.883, 2.072, 15.753], [0.369, 4.255, 24.275], [0.446, 8.267, 19.575], [0.366, 7.753, 24.278], [7.812, 8.573, 15.381], [1.515, 6.001, 24.697], [2.806, 9.355, 21.028], [1.515, 2.508, 24.69], [10.02, 9.78, 14.308], [3.092, 2.77, 21.105], [7.651, 2.194, 18.832], [2.951, 6.006, 23.166], [8.201, 9.506, 23.175], [4.318, 2.507, 24.635], [1.693, 4.275, 20.588], [6.759, 2.506, 24.695], [1.524, 7.732, 14.712], [3.085, 4.115, 19.098], [8.203, 2.506, 23.174], [3.674, 9.802, 17.064], [2.95, 2.507, 23.161], [7.359, 2.546, 16.769], [9.525, 1.522, 18.502], [9.613, 7.753, 22.693], [1.708, 2.135, 17.498], [3.901, 5.769, 17.696], [7.512, 9.21, 17.391], [4.36, 7.754, 22.683], [1.38, 4.042, 16.044], [4.272, 1.167, 16.372], [8.787, 4.788, 12.328], [5.173, 7.822, 14.247], [8.142, 7.701, 18.547], [8.351, 4.156, 18.704], [8.904, 2.023, 12.388], [6.798, 6.013, 13.566], [10.228, 5.722, 15.503], [0.431, 6.254, 13.312], [5.465, 10.114, 20.537], [3.228, 7.88, 18.445], [4.2, 1.437, 14.127], [5.051, 6.343, 16.28], [2.683, 7.545, 9.93], [0.473, 7.66, 16.856], [0.429, 0.45, 20.482], [7.508, 5.382, 16.436]]}, "structure_after_r2SCAN": {"cell_angstrom": [10.5, 10.5, 30.0], "elements": "O O O O Si Si O Si Si Si Si O O Si O O O O Si O O O Si O O O Si Si O Si Si Si Si O O O O Si O O O Si O Si O O O O Si O O O O O O Si Si O Si O O O O O Si O O O O Si O O Hf O O O O O O O O O O O O O O Hf O Hf O Hf O O Hf O O O O O Hf Hf O Hf O O O O O Hf O Hf Hf Hf O Hf O Hf O Hf O O O O O O Hf Hf Hf O Hf O O O Hf Hf Hf O O O O Hf Hf O La O O Ra O O O O O La Ra O La O O La Ra Ra", "tags": "111001101011111101001001001001000101011101111011100000110100111010100101112111121122211222112212121121212222222112221212121211122212112121121112111111111111111111", "positions_angstrom": [[1.417, 2.697, 11.307], [9.426, 9.624, 17.027], [2.669, 3.387, 13.694], [1.158, 9.436, 7.378], [10.282, 9.322, 8.184], [9.046, 3.429, 13.074], [5.51, 0.574, 12.374], [3.871, 9.848, 6.692], [1.477, 2.626, 12.953], [7.702, 5.45, 6.644], [3.128, 0.642, 9.158], [4.712, 6.858, 11.305], [0.359, 6.678, 10.286], [8.184, 2.08, 15.434], [1.577, 1.082, 13.401], [0.156, 3.519, 13.461], [6.388, 6.367, 6.445], [10.1, 1.254, 10.151], [8.786, 3.986, 9.037], [4.925, 8.612, 6.522], [10.309, 4.359, 9.522], [4.45, 1.598, 9.014], [5.206, 7.167, 7.206], [7.638, 9.58, 12.822], [5.641, 7.363, 8.77], [8.546, 9.056, 5.604], [7.882, 6.188, 12.363], [4.771, 2.083, 7.501], [7.656, 3.997, 5.91], [1.096, 5.271, 9.91], [1.164, 9.407, 5.766], [3.706, 4.853, 8.101], [9.131, 0.048, 6.008], [4.449, 5.151, 9.528], [3.899, 6.18, 7.165], [8.078, 3.146, 10.216], [9.299, 10.493, 7.637], [8.654, 1.712, 10.763], [6.101, 8.964, 10.812], [9.041, 7.24, 12.701], [9.624, 7.906, 7.724], [1.222, 8.085, 10.541], [2.251, 5.331, 11.19], [8.356, 9.678, 14.279], [2.418, 0.361, 10.617], [0.422, 7.996, 5.358], [1.833, 1.624, 8.734], [7.258, 6.534, 10.851], [5.995, 7.419, 10.375], [3.931, 3.467, 7.269], [6.352, 2.299, 7.368], [4.395, 0.877, 6.458], [0.125, 0.099, 5.301], [2.744, 9.601, 5.508], [5.434, 8.998, 16.855], [1.191, 1.484, 10.25], [9.46, 7.758, 6.088], [7.744, 0.624, 14.884], [7.792, 2.586, 6.715], [8.871, 6.288, 5.868], [8.034, 3.301, 14.326], [7.576, 0.552, 10.606], [1.357, 8.482, 12.096], [8.246, 1.367, 5.725], [6.666, 10.218, 11.691], [8.867, 2.793, 7.926], [3.456, 9.879, 14.538], [2.251, 5.004, 8.8], [7.91, 5.144, 8.25], [3.504, 6.189, 10.468], [3.472, 9.816, 8.28], [0.326, 9.182, 9.709], [4.654, 4.094, 20.322], [0.192, 3.1, 20.168], [1.477, 9.475, 24.548], [8.132, 6.015, 20.919], [1.53, 9.839, 16.272], [8.285, 9.301, 20.88], [7.974, 2.624, 20.738], [6.719, 5.976, 24.551], [7.017, 0.22, 18.438], [0.251, 5.804, 20.22], [1.791, 7.724, 22.732], [9.534, 9.479, 24.499], [9.531, 5.984, 24.506], [1.713, 5.748, 17.303], [2.953, 5.919, 20.882], [5.572, 0.727, 24.12], [4.322, 4.234, 22.538], [8.164, 5.98, 23.029], [3.469, 0.301, 18.541], [9.073, 7.672, 20.214], [4.321, 0.727, 22.533], [7.047, 4.229, 22.735], [0.066, 0.758, 16.926], [7.046, 0.728, 22.735], [5.38, 2.608, 19.176], [4.277, 5.987, 24.496], [3.599, 3.836, 16.568], [5.167, 5.508, 19.094], [5.575, 4.228, 24.123], [3.642, 2.263, 17.879], [7.045, 7.728, 22.738], [9.086, 4.314, 20.314], [1.794, 0.727, 22.731], [9.574, 0.728, 22.545], [9.533, 2.478, 24.5], [6.72, 9.478, 24.551], [1.792, 4.23, 22.726], [2.909, 9.476, 23.015], [4.278, 9.479, 24.488], [2.117, 7.655, 20.047], [1.501, 9.542, 14.039], [0.329, 0.726, 24.126], [9.573, 4.23, 22.546], [5.571, 7.728, 24.124], [9.806, 2.065, 15.657], [0.33, 4.227, 24.127], [0.35, 8.335, 19.404], [0.327, 7.725, 24.13], [7.702, 8.569, 15.269], [1.476, 5.973, 24.549], [2.717, 9.278, 20.883], [1.476, 2.48, 24.542], [9.97, 9.72, 14.242], [3.005, 2.76, 20.966], [7.585, 2.153, 18.708], [2.912, 5.978, 23.018], [8.162, 9.478, 23.027], [4.279, 2.479, 24.487], [1.651, 4.29, 20.458], [6.72, 2.478, 24.547], [1.618, 7.658, 14.668], [3.054, 4.083, 18.986], [8.164, 2.478, 23.026], [3.642, 9.794, 16.873], [2.911, 2.48, 23.013], [7.271, 2.537, 16.65], [9.432, 1.452, 18.36], [9.574, 7.725, 22.545], [1.622, 2.033, 17.407], [3.768, 5.754, 17.608], [7.452, 9.174, 17.291], [4.321, 7.726, 22.535], [1.281, 3.983, 16.0], [4.301, 1.166, 16.298], [8.817, 4.771, 12.227], [5.127, 7.778, 14.116], [8.1, 7.648, 18.403], [8.32, 4.119, 18.545], [8.928, 2.012, 12.324], [6.798, 5.932, 13.473], [10.173, 5.758, 15.408], [0.418, 6.292, 13.272], [5.398, 9.868, 20.396], [3.065, 7.806, 18.296], [4.248, 1.516, 14.054], [4.838, 6.27, 16.14], [2.682, 7.543, 9.93], [0.399, 7.59, 16.776], [0.51, 0.512, 20.347], [7.372, 5.419, 16.327]]}, "run_times": ["melt and quench of 2 cells with the learned potential PET-MAD, 64 runs (162 atoms): 2,928 to 5,736 s each on 4 vCPUs (AMD EPYC, Intel Xeon).", "r²SCAN relaxation, 128 runs (162 atoms): 255 to 2,929 s each on 16 vCPUs (AMD EPYC, Intel Xeon).", "HSE06 single point, 4 runs (162 atoms): 498 to 577 s each on 16 vCPUs (AMD EPYC)."]}